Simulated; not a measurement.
{"formula": "SrGa2As2", "space_group": "P2/m", "property": "point defect", "of": {"defect": "Ge on As's site", "site": ["As", "2m", 0.4504, 0, 0.2536]}, "method": {"name": "HSE06 supercell at one k-point, with the atoms held where r²SCAN left them after a search in PBEsol, and corrected for its size", "program": "VASP 6.6.1, with our DFT code for the band gap and the permittivities, and pydefect 0.10.1 for the correction"}, "notes": ["Only the nearest neighbours are listed, so longer bonds may be left out.", "A shallow level's depth isn't the hybrid's own, since the model takes its mass and permittivity from the study in r²SCAN."], "values": {"host_band_gap_eV": 0.83, "stable_charges": [0, -1], "transition_levels": [{"charges": "0/-1", "above_valence_band_eV": 0.01, "below_conduction_band_eV": 0.81, "kind": "shallow acceptor"}]}, "structure": {"cell": {"a": 9.621, "b": 4.056, "c": 12.559, "beta": 95.84}, "sites": [["Sr", "1a", 0, 0, 0], ["Sr", "1g", 0.5, 0, 0.5], ["Sr", "2n", 0.2011, 0.5, 0.2758], ["Ga", "2m", 0.1077, 0, 0.5633], ["Ga", "2m", 0.4, 0, 0.0533], ["Ga", "2n", 0.196, 0.5, 0.8238], ["Ga", "2n", 0.3932, 0.5, 0.7198], ["As", "2m", 0.0522, 0, 0.7576], ["As", "2m", 0.4504, 0, 0.2536], ["As", "2n", 0.244, 0.5, 0.0236], ["As", "2n", 0.2594, 0.5, 0.5343]], "relaxed_in": "r²SCAN", "starting_structure": "a calculated one from the Materials Project"}, "ground_state": {"method": "r²SCAN", "program": "our DFT code", "energy_above_hull_meV_per_atom": 0, "magnetic_order": "none"}, "notes_on_the_results": {"notes": ["Charges from +1 to −1 were calculated, in a supercell of 60 atoms whose images lie 9.6 Å apart. There, at one mean-value k-point, away from Γ, VASP relaxed eleven defect structures with PBEsol, and then, with r²SCAN, the best at each charge that the defect held. A relaxation stops, often at its first step in the second functional, once it is predicted to gain under 4 meV more in the first or 8 meV in the second, and that gain is counted. One that runs out of steps may have up to 50 meV left. The size correction (after Kumagai and Oba) uses a static permittivity of 16.7 to 18.6 by axis. Of three sites it is on the one that is lowest at a charge of −1, by 0.00 and 0.00 eV in PBEsol. Its other charges were started only there, and on another site its levels may differ. Of the four sites that As has, only three were calculated.", "VASP then ran HSE06 on two of the defect's structures and on the perfect cell, with the atoms held. Those are the states that were stable in r²SCAN or might become so, and the hybrid hasn't tested any other charge. The valence-band top is the perfect cell's highest level, moved by r²SCAN's step from its k-point to the true top, and the gap of 0.8 eV is HSE06's by our DFT code.", "As the Fermi level rises through the gap, the defect's charge goes from 0 to −1. (0/−1) is shallow: no deeper state of its hole was found, and a hydrogen-like model with a calculated band mass of 0.34 free-electron masses binds it by roughly 0.015 eV. No positive state was found to be stable in the gap.", "Counting from the valence-band top, the study from r²SCAN's energies, in the same gap, has (0/−1) shallow, about 0.015 eV from the valence-band top by a hydrogen-like model.", "At a charge of −1, it has 3 Ga at 2.48 Å, where As had 3 Ga at 2.52 Å.", "The remaining notes are on the crystal's structure and ground state.", "At its size, the gap in r²SCAN is typically 20 to 40% too narrow, by our tests, and can be under half the real one."], "on_the_method": {"known_error": "Only two deep acceptors' levels were checked, which were 0.06 and 0.13 eV deeper than measured."}}, "run_times": {"this_property": ["Our DFT code, r²SCAN single point (20 atoms, 24 k-points): 19 s on 4 vCPUs (Intel Xeon 6975P-C).", "Our DFT code, HSE06 single point with band energies (20 atoms, 36 k-points, bands at 2 k-points): 31 min on 32 vCPUs (AMD EPYC).", "Our DFT code, r²SCAN single point with band energies (20 atoms, 48 k-points, bands at 4 k-points): 12 s on 16 vCPUs (AMD EPYC).", "Our DFT code, r²SCAN DFPT Γ-point phonons, permittivity and Born charges with their ground state (20 atoms, 84 k-points, further k-points of its own for the field's response): 9.8 min on 16 vCPUs (AMD EPYC).", "pydefect, finite-size charge corrections, 11 runs: 2 s each on 4 vCPUs (Intel Xeon), summing to 22 s.", "Its runs, timed or not, include those on the perfect crystal, and the semilocal search for the defect's structures."]}}